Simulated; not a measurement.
{"formula": "K2Tl2Te2Se", "space_group": "C2/m", "property": "plasma frequency and Fermi velocity", "method": {"name": "r²SCAN+rVV10", "program": "The DFT code and BoltzTraP2 26.3.1", "known_error": "In our tests on 28 metals, its plasma frequencies missed the measured ones by 13% in the median and were mostly too high, most of all in the magnets Fe and FeSn, at 1.7 and 2.6 times the measured."}, "notes": ["BoltzTraP2 interpolated the bands from 13002 irreducible k-points. The sums over the Fermi surface are at 300 K, without spin–orbit coupling. The plasma frequency is Drude's, unscreened. All electrons are taken to have one mean free path λ, which isn't calculated. Correlations that make electrons heavier are left out."], "caution": "Some of these results are doubtful; see the notes after them.", "structure": {"cell": {"a": 15.576, "b": 4.558, "c": 8.595, "beta": 120.54}, "sites": [["K", "4i", 0.4665, 0, 0.2361], ["Tl", "4i", 0.1947, 0, 0.2803], ["Te", "4i", 0.157, 0, 0.6142], ["Se", "2a", 0, 0, 0]], "relaxed_in": "r²SCAN+rVV10", "starting_structure": "a calculated one from the Alexandria database"}, "values": {"plasma_frequency_eV": 0.73, "rms_fermi_velocity_1e5_m_per_s": 4.17, "resistivity_times_mean_free_path_1e-16_ohm_m2": 461, "lowest_plasma_frequency_eV": 0.21, "highest_plasma_frequency_eV": 1.19, "resistivity_times_mean_free_path_along_best_axis_1e-16_ohm_m2": 191, "resistivity_times_mean_free_path_along_worst_axis_1e-16_ohm_m2": null}, "ground_state": {"method": "r²SCAN+rVV10", "program": "dft", "energy_above_hull_meV_per_atom": 59, "magnetic_order": "none"}, "notes_on_the_results": {"notes": ["The plasma frequency is 1.19 eV at 12° from the normal to the bc plane, 0.40 along b and 0.21 at 12° from c, with a root mean square of 0.73. On their own k-mesh, these sums have 0.044 states per eV and atom at the Fermi level.", "The resistivity times λ is 191 × 10⁻¹⁶ Ω m² at 10° from the normal to the bc plane, 1100 along b and 3000 at 10° from c, with a harmonic mean of 461. A product of over 999 isn't given as a value, since it is only rough, and the k-mesh's noise can make it far too low.", "These figures aren't quite converged: between the two densest k-meshes that were used, the lowest, the middle and the highest plasma frequency differ by 0.01, 0.01 and 0.07 eV, and their root mean square by 5%.", "In this method it has few carriers, whose number rests on a slight overlap of the bands, so these figures are only rough.", "The remaining notes are on the crystal's structure and ground state.", "The ground state's bands, in r²SCAN+rVV10, touch or overlap only slightly, and that functional can close a real gap.", "Spin–orbit coupling takes the ground state's density of states at the Fermi level from 0.03 to 0.01 per eV per atom."]}, "run_times": {"this_property": ["r²SCAN+rVV10 single point with band energies, 15 runs (7 atoms, 96 k-points): from 8 s (bands at 320 k-points) to 2.0 min (bands at 3,251 k-points) on 16 vCPUs, summing to 9.8 min.", "BoltzTraP2, band interpolation and Boltzmann transport, 4 runs (7 atoms, 2 bands): from 2 s (88 irreducible k-points) to 10 s (1,690 irreducible k-points) on 4 vCPUs (AMD EPYC), summing to 17 s.", "BoltzTraP2, band interpolation and Boltzmann transport, 2 runs (7 atoms, 2 bands): 60 s (4,942 irreducible k-points) and 7.8 min (13,002 irreducible k-points) on 32 vCPUs.", "Together these used 7.3 vCPU-hours."]}}